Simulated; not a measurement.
{"formula": "MgCo2Sn4", "space_group": "R-3m", "property": "electric field gradients and quadrupole couplings", "method": {"name": "r²SCAN", "program": "dft", "known_error": "In our tests on 74 crystals, 83 quadrupole couplings of various elements lay typically 10% from the measured ones, and within 25% four times in five, though small ones can be far off."}, "notes": ["The gradients are for atoms at rest. Vzz is the tensor's principal value of largest size. A coupling is the size of eQVzz/h, for the isotope's tabulated quadrupole moment Q (Stone, IAEA, INDC(NDS)-0833, 2021). A site's number counts its element's sites in the structure's order.", "Spin–orbit coupling is left out, which can move the gradients at and beside Sn. In our tests it moved some heavy elements' by next to nothing, and Bi's in Bi₂Se₃ by over half.", "The remaining notes are on the crystal's structure and ground state.", "r²SCAN puts the magnetic metals Cr, Fe and Co too low in energy beside many of their compounds, so one that has been made can seem unstable, most of all where that element is among its competing phases. r²SCAN puts grey tin, the reference for Sn, about 0.1 eV per atom too far below white tin, the metal (against the real difference in Mehl et al., arXiv:2010.07168). So a metal's formation energy can be about 0.1 eV too high for each Sn atom, as our fit to measured intermetallics also finds, with a wide scatter. That changes its energy above the hull only where elemental Sn is a competing phase."], "caution": "Some of these results are doubtful; see the notes after them.", "structure": {"cell": {"a": 4.248, "c": 27.127}, "sites": [["Mg", "3a", 0, 0, 0], ["Co", "6c", 0, 0, 0.1002], ["Sn", "6c", 0, 0, 0.1996], ["Sn", "6c", 0, 0, 0.3988]], "relaxed_in": "r²SCAN", "starting_structure": "a calculated one from the Alexandria database"}, "values": {"sites": {"Mg": {"Vzz_1e21_V_per_m2": -2.63, "asymmetry": 0.0, "isotope": "25Mg", "quadrupole_coupling_size_MHz": 12.7, "highest_NQR_line_MHz": 3.8}, "Co": {"Vzz_1e21_V_per_m2": 1.75, "asymmetry": 0.0, "Vzz_axis": "along c (along its bonds to Mg and Sn)", "isotope": "59Co", "quadrupole_coupling_size_MHz": 17.8, "highest_NQR_line_MHz": 3.81}, "Sn1": {"Vzz_1e21_V_per_m2": 3.55, "asymmetry": 0.0}, "Sn2": {"Vzz_1e21_V_per_m2": 13.6, "asymmetry": 0.0}}}, "ground_state": {"method": "r²SCAN", "program": "dft", "energy_above_hull_meV_per_atom": 72, "magnetic_order": "none"}, "notes_on_the_results": {"notes": ["At Co, a coarser mesh of k-points changes the gradient by 10%.", "By Löwdin's projections, Co's d orbitals hold 8.13 electrons, and dxy + dx²−y² − (dxz + dyz)/2 − dz² is +0.02, with z along the axis of Vzz. These counts move charge from anions to cations, so they compare only between sites with like neighbours, and to about 0.03 electron. A positive imbalance makes Vzz more positive, but uneven p orbitals, which aren't counted, often outweigh it.", "At Mg, Sn1 and Sn2, a coarser mesh of k-points may change the gradient by up to a quarter, or by 0.04 × 10²¹ V/m² where it is small."]}, "run_times": {"this_property": ["r²SCAN single point with electric field gradients (7 atoms, 3,267 k-points): 13 s on 16 vCPUs (AMD EPYC).", "r²SCAN single point with electric field gradients (7 atoms, 1,350 k-points): 21 s on 4 vCPUs (AMD EPYC).", "r²SCAN single point (7 atoms, 722 k-points): 19 s on 4 vCPUs (AMD EPYC).", "Together these used 6.1 vCPU-minutes."]}}